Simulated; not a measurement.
{"material": "amorphous Mo₇₂Al₂₈", "nominal_atomic_percent": {"Al": 28.0, "Mo": 72.0}, "how_its_cells_were_made": "The learned potential PET-MAD-S 1.6 cooled 6 melts of about 100 atoms (starting temperature 2300 to 2600 K) at 26 to 87 K/ps, with its pressure corrected to DFT's, to 45% of their starting temperature, and then to 300 K in a few ps. VASP, in r²SCAN at one k-point, without spin, then relaxed each glass's atoms and volume at 0 K. So fast a quench leaves more disorder than a real glass has, and the composition may really crystallise or unmix.", "cell": "Number 6 of 6. One cell's values scatter about the glass's.", "atoms_in_the_cell": {"Al": 28, "Mo": 72}, "structure": {"method": "A learned potential's quench, relaxed in r²SCAN by VASP.", "cubic_cell_side_angstrom": 11.62, "positions_angstrom": {"Al": [[9.49, 3.11, 7.71], [3.93, 4.0, 2.61], [0.39, 6.51, 2.02], [5.12, 7.7, 4.35], [11.38, 0.36, 10.08], [8.58, 2.31, 1.12], [0.51, 1.27, 4.03], [5.27, 7.72, 10.13], [10.43, 5.45, 4.01], [7.64, 9.77, 9.2], [9.17, 5.19, 9.14], [4.99, 1.63, 2.56], [1.9, 9.83, 6.15], [4.42, 5.37, 5.26], [8.12, 4.47, 2.77], [4.3, 0.3, 10.33], [11.59, 5.26, 10.92], [7.89, 1.4, 4.28], [3.5, 9.5, 10.86], [1.75, 6.36, 8.1], [1.07, 10.87, 2.54], [6.58, 0.61, 9.21], [10.9, 7.82, 11.61], [9.56, 7.95, 4.94], [2.58, 4.48, 9.95], [11.56, 10.84, 7.65], [8.55, 4.93, 0.04], [6.98, 11.24, 6.83]], "Mo": [[7.17, 11.55, 2.01], [1.3, 5.45, 5.54], [10.63, 4.24, 1.47], [2.18, 7.09, 10.93], [2.98, 6.49, 2.97], [1.62, 0.88, 6.36], [2.95, 9.16, 3.65], [2.9, 2.74, 4.8], [8.45, 10.42, 4.3], [6.18, 3.82, 0.9], [0.12, 1.87, 8.09], [11.11, 10.44, 0.44], [7.68, 2.93, 9.86], [5.12, 9.97, 8.58], [6.6, 5.47, 9.83], [10.05, 1.01, 5.89], [1.9, 11.6, 11.5], [10.1, 9.52, 9.56], [4.39, 5.47, 0.11], [2.45, 3.79, 7.26], [7.18, 2.16, 7.03], [8.43, 7.51, 10.4], [2.89, 7.43, 5.91], [0.76, 8.03, 4.23], [4.96, 3.25, 6.71], [6.06, 3.44, 4.35], [10.06, 2.72, 3.44], [7.02, 8.92, 5.73], [0.94, 2.74, 11.08], [6.76, 6.94, 0.67], [1.72, 8.78, 1.15], [4.52, 9.83, 6.0], [7.47, 6.24, 4.9], [10.1, 5.68, 6.62], [2.49, 10.99, 8.61], [8.47, 7.45, 7.71], [10.56, 8.87, 2.53], [3.79, 11.13, 1.42], [2.24, 1.83, 2.05], [4.51, 8.19, 1.47], [7.36, 8.45, 2.83], [3.21, 8.39, 8.37], [6.15, 10.03, 11.54], [3.7, 2.55, 0.13], [7.08, 4.83, 7.32], [5.81, 5.84, 2.7], [6.24, 1.37, 0.1], [4.33, 5.69, 8.46], [0.09, 4.42, 8.42], [9.16, 6.78, 1.95], [11.03, 7.02, 9.11], [4.41, 0.89, 7.35], [11.26, 1.45, 1.13], [11.49, 8.14, 7.0], [0.97, 9.3, 9.95], [11.52, 3.29, 5.73], [9.28, 9.93, 6.85], [8.76, 0.21, 11.12], [9.85, 0.12, 2.72], [5.04, 3.03, 9.43], [11.23, 10.35, 4.94], [9.18, 0.53, 8.49], [8.65, 3.71, 5.31], [2.53, 1.92, 9.15], [5.48, 0.74, 4.98], [5.68, 7.27, 7.11], [5.44, 10.14, 3.25], [10.12, 2.81, 10.43], [3.09, 0.15, 4.26], [1.06, 3.91, 3.23], [8.61, 9.48, 0.65], [2.0, 4.7, 0.95]]}}, "density": {"method": "The volume that VASP's r²SCAN gave after the learned potential's quench.", "known_error": "Against 31 measured amorphous metals it was 3% high on average, and its root-mean-square error in a change was 9%.", "g_per_cm3": 8.11}, "resistivity": {"method": "Calculated by the Kubo–Greenwood formula, in r²SCAN without spin, by our plane-wave PAW DFT code, at 500 eV on a shifted 3×3×3 mesh. The formula's delta function is broadened to a half-width of 0.1 eV at 1/e of its height. The conductivity is averaged over the axes. The structure is VASP's relaxed one, with no thermal motion, so the temperature enters only by the Fermi function. Spin–orbit coupling, localisation beyond the cell, and a real sample's impurities, voids and surfaces are left out.", "known_error": "It narrowly missed our bar on 93 measured amorphous metals with under 40% of Mn, Fe and Co. It was about 10% low on average, and the root-mean-square error of the logarithm was 26% (32% among films), against 53% for one constant. By a split made afterwards, the 71 that are based on transition metals give 21% against 28%, with 83% of clearly different pairs in the right order, where our bar is 85%. All ten that measure over 300 µΩ cm came out at 0.4 to 0.7 of that. Only one of the 93 held nitrogen, and none was a boride or phosphide of an early transition metal.", "cautions": ["Some of these results are doubtful; see the notes after them."], "at_300_k_microohm_cm": 138.0, "at_other_broadenings_microohm_cm": {"0.05 eV": 152.0, "0.2 eV": 137.0, "0.4 eV": 132.0}, "notes_on_the_results": {"cautions": ["In this cell, Bragg reflections are stronger than in most of our glasses, and such partial order can lower the resistivity.", "Among the checked alloys that were calculated at 100 to 200 µΩ cm, one constant did as well as this method (22%), so a small difference from another such alloy may not be real."]}}, "density_of_states": {"method": "Our sums over the same levels, in r²SCAN without spin, by our plane-wave PAW DFT code, each broadened by exp(−x²/s²) with s = 0.15 eV, and counting both spins.", "known_error": "It wasn't checked against measurements. A measured Sommerfeld coefficient is larger than the bare one, by the electrons' coupling to vibrations and spins.", "at_the_fermi_level_per_ev_and_atom": 0.65}, "run_times": ["r²SCAN ground state and Kubo–Greenwood sums in our DFT code (100 atoms): 202 s on 16 vCPUs (AMD EPYC)."]}